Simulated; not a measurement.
{"formula": "TlAlSe2", "space_group": "I4/mcm", "property": "relaxed structure and formation energy", "method": {"name": "r²SCAN+rVV10", "program": "our DFT code", "known_error": "On compounds with a large volume per atom in our tests, it missed measured formation enthalpies by 0.06 eV per atom and volumes by 1.7% on average. Its competing phases and elements may have used one too. Put on one zero, their energies agreed within 0.13 meV per atom in nine of ten, but about one magnetic run in fifty ended in another state."}, "notes": ["A learned potential took the relaxation's first steps, and DFT finished it. No distortion of lower symmetry was looked for, except any that an order of spins or orbitals brings, so the crystal may be unstable against one.", "The values with spin–orbit coupling rest on a further run, with no atom moved. All the others leave it out. In our tests on six compounds, our DFT code and VASP differed by 0.01 eV per atom on average in the coupling's effect on the formation energy.", "The hull is built from a list of measured and predicted phases of these elements, in the same method. Most of those were relaxed by a learned potential and then loosely by DFT, which in a few left the potential's cell as it was.", "Without spin–orbit coupling, which lowers free atoms of Tl, Pb, Bi and Po, the cohesive energy is too high.", "The measured crystal that matches it was made under high pressure, and may be only metastable at normal pressure.", "The formation energy is relative to hcp Tl, fcc Al and trigonal Se.", "Without spin–orbit coupling, a narrow gap in r²SCAN+rVV10 of a compound of Sb, Te, Hg or Tl can be too wide as well as too narrow.", "With spin–orbit coupling a gap in r²SCAN+rVV10 is usually too narrow, so it needn't be nearer the real one than the gap without."], "structure": {"cell": {"a": 8.073, "c": 6.348}, "sites": [["Tl", "4a", 0, 0, 0.25], ["Al", "4b", 0, 0.5, 0.25], ["Se", "8h", 0.1593, 0.6593, 0]], "relaxed_in": "r²SCAN+rVV10", "before_relaxation": {"source": "a calculated one from the Materials Project", "space_group": "I4/mcm", "cell": {"a": 8.164, "c": 6.383}, "sites": [["Tl", "4a", 0, 0, 0.25], ["Al", "4b", 0, 0.5, 0.25], ["Se", "8h", 0.157, 0.657, 0]]}}, "values": {"formation_energy_eV_per_atom": -0.878, "energy_above_hull_meV_per_atom": 0, "cohesive_energy_eV_per_atom": 3.75, "band_gap_eV": 0.81, "gap_is_direct": false, "least_direct_gap_eV": 0.84, "density_g_per_cm3": 6.25, "volume_Å3_per_atom": 25.86, "magnetic_order": "none", "formation_energy_with_spin_orbit_eV_per_atom": -0.84, "band_gap_with_spin_orbit_eV": 0.61, "least_direct_gap_with_spin_orbit_eV": 0.64, "dimensions_of_bonding": 3, "is_polar": false, "nearest_neighbours_Å": {"Al–Se": 2.41, "Tl–Tl": 3.17}, "neighbours": {"Tl": "2 Tl at 3.17 Å and 8 Se at 3.43 Å", "Al": "4 Se at 2.41 Å [AlSe₄ tetrahedron, angles 98 to 116°]", "Se": "2 Al at 2.41 Å (82° apart) and 4 Tl at 3.43 Å"}, "shortest_distances_of_other_pairs_Å": {"Al–Al": 3.17}, "lowest_mixture_of_other_formulas": [{"formula": "Tl3Al13Se21", "space_group": "Cm", "share_of_atoms": 0.712, "formation_energy_eV_per_atom": -0.963, "structure_is_by_analogy": true}, {"formula": "Tl2Se", "space_group": "P3", "share_of_atoms": 0.288, "formation_energy_eV_per_atom": -0.424, "structure_is_by_analogy": true}], "energy_above_that_mixture_meV_per_atom": -71}, "measured": ["Measured at an unlisted temperature: a = 8.131 Å and c = 6.325 Å (Range et al., Zeitschrift für Naturforschung B 32, 1354, 1977; COD 7221238). That crystal was made under high pressure. The relaxed volume is 1.1% smaller. Only the cell is compared, since that entry's coordinates are uncertain."], "notes_on_the_results": {"notes": ["Through its 8 Se, Tl shares faces with 2 Tl, edges with 4 Tl and 4 Al, and corners with 8 Tl and 8 Al. Through its 4 Se, Al shares edges with 4 Tl and 2 Al, and corners with 8 Tl.", "Another structure of this formula, one from the Materials Project in space group C2/c, lies 4 meV per atom above the crystal, which counts as a tie, and its volume is about 7% larger.", "The relaxed crystal is itself among the listed phases, one from the Materials Project, and the Materials Project or the COD lists a sample in its space group.", "No moments survive from a start with parallel spins.", "The band gap is indirect, from a point near k = (0, 0, 0.7) to the zone-boundary point k = (1, 0, 0). At their nearest, the two edges' k-points lie 0.30 Å⁻¹ apart. The least direct gap lies at the zone-boundary point k = (1, 0, 0). Here k is in the reciprocal axes of the conventional cell."]}, "run_times": {"relaxation_and_ground_state": ["Our DFT code, r²SCAN+rVV10 single point, 2 runs (8 atoms): 7 s (45 k-points, spin-polarised) and 7 s (4×4×4 k-mesh) on 4 vCPUs (AMD EPYC).", "Our DFT code, r²SCAN+rVV10 relaxation (8 atoms, 45 k-points, 6 steps): 12 s on 4 vCPUs (AMD EPYC).", "Our DFT code, r²SCAN+rVV10 relaxation (8 atoms, 192 k-points, 5 steps): 11 s on 16 vCPUs (AMD EPYC).", "Our DFT code, r²SCAN+rVV10 single point with band energies (8 atoms, 5×5×5 k-mesh, bands at 96 k-points): 8 s on 16 vCPUs (AMD EPYC).", "Our DFT code, r²SCAN+rVV10 single point with band energies, 2 runs (8 atoms, 5×5×5 k-mesh): 9 s (bands at 17 k-points) and 11 s (bands at 18 k-points) on 4 vCPUs (AMD EPYC).", "Our DFT code, r²SCAN+rVV10+SOC single point with band energies, 2 runs (8 atoms, 4×4×4 k-mesh): 6 s (bands at 8 k-points) and 8 s (with a search for the band edges over many further k-points) on 16 vCPUs (AMD EPYC).", "Together these used 12 vCPU-minutes."]}}